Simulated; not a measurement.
{"formula": "Ca3MnCl8", "space_group": "R-3m", "property": "band gap", "method": {"name": "HSE06, without phonons or spin–orbit coupling", "program": "dft"}, "notes": ["Whether the gap is direct is judged in the zone of the magnetic cell, which is twice as large as the crystal's primitive cell and folds its bands.", "Excitations within a partly filled d shell can absorb light far below this gap.", "The remaining notes are on the crystal's structure and ground state.", "r²SCAN+U+rVV10 can choose the wrong magnetic order, or give one to a crystal that really has none."], "values": {"band_gap_eV": 5.4, "gap_type": "direct", "least_direct_gap_eV": 5.4, "sizes_of_the_largest_moments_within_atomic_spheres_μB": {"Mn": 4.54}}, "structure": {"cell": {"a": 7.982, "c": 17.13}, "sites": [["Ca", "9d", 0.5, 0, 0.5], ["Mn", "3b", 0, 0, 0.5], ["Cl", "6c", 0, 0, 0.2486], ["Cl", "18h", 0.1574, 0.8426, 0.5809]], "relaxed_in": "r²SCAN+U+rVV10 (U = 1.7 eV on Mn)", "starting_structure": "a calculated one from the Alexandria database"}, "ground_state": {"method": "r²SCAN+U+rVV10", "program": "dft", "energy_above_hull_meV_per_atom": 34, "band_gap_eV": 4.52, "magnetic_order": "antiferromagnetic"}, "notes_on_the_results": {"notes": ["The remaining notes are on the crystal's structure and ground state.", "The spins lie 7.3 Å or more apart and hardly couple, so they would be paramagnetic at all but the lowest temperatures."], "on_the_method": {"known_error": "We have no test on such salts of divalent manganese, and in our tests on ten ionic halides without moments, to which it gave 4 to 6 eV, HSE06 was 1.1 to 2.6 eV narrower than the measured band gap."}}, "run_times": {"this_property": ["HSE06 single point with band energies (24 atoms, 12 k-points, bands at 7 k-points, spin-polarised): 92 s on 16 vCPUs (Intel Xeon Platinum 8488C)."]}}